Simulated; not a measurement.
{"formula": "BiIn3S4", "space_group": "Cc", "property": "point defect", "of": {"defect": "F on S's site", "site": ["S", "4a", 0.3701, 0.2204, 0.0705]}, "method": {"name": "HSE06 supercell at one k-point, with the atoms held where r²SCAN+rVV10 left them after a search in PBEsol, and corrected for its size", "program": "VASP 6.6.1, with our DFT code for the band gap and the permittivities, and pydefect 0.10.1 for the correction", "known_error": "Twenty donors' levels were 0.13 eV from measured ones on average, but the eight deeper than 0.1 eV were 0.3 off and the worst 1.2."}, "notes": ["Charges from +1 to −1 were calculated, in a supercell of 48 atoms whose images lie 10.4 Å apart. There, at one mean-value k-point, away from Γ, VASP relaxed 14 defect structures with PBEsol, and then, with r²SCAN+rVV10, the best at each charge that the defect held. A relaxation stops, often at its first step in the second functional, once it is predicted to gain under 4 meV more in the first or 8 meV in the second, and that gain is counted. One that runs out of steps may have up to 50 meV left. The size correction (after Kumagai and Oba) uses a static permittivity of 15 to 21 by axis. Of three sites it is on the one that is lowest at a charge of +1, by 0.34 and 0.90 eV in PBEsol. Its other charges were started only there, and on another site its levels may differ. Of the four sites that S has, only three were calculated.", "Only the nearest neighbours are listed, so longer bonds may be left out.", "A shallow level's depth isn't the hybrid's own, since the model takes its mass and permittivity from the study in r²SCAN.", "The remaining notes are on the crystal's structure and ground state.", "With spin–orbit coupling a gap in r²SCAN+rVV10 is usually too narrow, so it needn't be nearer the real one than the gap without."], "caution": "Some of these results are doubtful; see the notes after them.", "values": {"host_band_gap_eV": 1.2, "stable_charges": [1, 0], "transition_levels": [{"charges": "+1/0", "above_valence_band_eV": 1.19, "below_conduction_band_eV": 0.01, "kind": "shallow donor"}]}, "structure": {"cell": {"a": 13.401, "b": 7.148, "c": 8.696, "beta": 102.54}, "sites": [["Bi", "4a", 0, 0.0901, 0], ["In", "4a", 0.0297, 0.3911, 0.7802], ["In", "4a", 0.278, 0.0822, 0.6333], ["In", "4a", 0.3022, 0.3843, 0.287], ["S", "4a", 0.1734, 0.3974, 0.6315], ["S", "4a", 0.1995, 0.0974, 0.3321], ["S", "4a", 0.3701, 0.2204, 0.0705], ["S", "4a", 0.453, 0.2276, 0.7365]], "relaxed_in": "r²SCAN+rVV10", "starting_structure": "a calculated one from the Alexandria database"}, "ground_state": {"method": "r²SCAN+rVV10", "program": "our DFT code", "energy_above_hull_meV_per_atom": 118, "magnetic_order": "none"}, "notes_on_the_results": {"notes": ["VASP then ran HSE06 on three of the defect's structures and on the perfect cell, with the atoms held. Those are the states that were stable in r²SCAN or might become so, and the hybrid hasn't tested any other charge. The valence-band top is the perfect cell's highest level, moved by r²SCAN's step from its k-point to the true top, and the gap of 1.2 eV is HSE06's by our DFT code. These values leave out spin–orbit coupling, which narrows the ground state's gap by 0.13 eV.", "As the Fermi level rises through the gap, the defect's charge goes from +1 to 0. (+1/0) is shallow: no deeper state of its electron was found, and a hydrogen-like model with a calculated band mass of 0.25 free-electron masses binds it by roughly 0.011 eV. No negative state was found to be stable in the gap.", "Counting from the valence-band top, the study from r²SCAN+rVV10's energies, in the same gap, has (+1/0) shallow, about 0.011 eV from the conduction-band bottom by a hydrogen-like model.", "At a charge of +1, it has 2 In at 2.18 to 2.22 Å, where S had 3 In at 2.55 to 2.62 Å (of which 1 In is now 3.24 Å away), and lies 0.6 Å off the site.", "These further numbers aren't settled. Another state at a charge of 0 isn't counted, since some of the charge is in a band. If it is counted, then by HSE06's own states, at +1 and 0, (+1/0) lies 0.34 eV inside the conduction band. The energy of so spread an electron depends on the cell. At its one k-point, the perfect crystal's lowest empty level lies 0.63 eV above the conduction-band bottom, and the electron gains up to 0.11 eV by exchange with itself.", "The remaining notes are on the crystal's structure and ground state.", "Spin–orbit coupling narrows the gap in r²SCAN+rVV10 little, if at all. In our tests on such compounds of Pb, Bi or Po, that gap was typically 20 to 30% narrower than HSE06's, which may itself be too wide."]}, "run_times": {"this_property": ["Our DFT code, r²SCAN single point, 2 runs (16 atoms): 21 s (30 k-points) and 37 s (120 k-points) on 4 vCPUs (Intel Xeon).", "Our DFT code, r²SCAN single point with band energies, 3 runs (16 atoms): from 15 s (48 k-points, bands at 4 k-points) to 47 s (72 k-points, bands at 22 k-points) on 4 vCPUs, summing to 1.8 min.", "Our DFT code, HSE06 single point with band energies (16 atoms, 36 k-points, bands at 1 k-point): 1.9 min on 16 vCPUs (AMD EPYC).", "Our DFT code, r²SCAN DFPT Γ-point phonons, permittivity and Born charges with their ground state (16 atoms, 72 k-points, 180-point k-mesh for the density and further k-points of its own for the field's response): 5.4 min on 16 vCPUs (Intel Xeon).", "pydefect, finite-size charge corrections, 13 runs: 2 s each on 4 vCPUs, summing to 26 s.", "Its runs, timed or not, include those on the perfect crystal, and the semilocal search for the defect's structures."]}}